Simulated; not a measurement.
{"formula": "AgCrTeO6", "space_group": "Cc", "property": "a calculation that gave no result", "of": {"calculation": "magnetocrystalline anisotropy", "settings": {"functional": "r2SCAN", "self-consistent": false}}, "method": {"name": "magnetocrystalline anisotropy, for the crystal as relaxed in r²SCAN", "program": "dft"}, "notes": ["The remaining notes are on the crystal's structure and ground state.", "r²SCAN can choose the wrong magnetic order, or give one to a crystal that really has none."], "caution": "The crystal's structure or ground state is in some doubt; see the notes after the results.", "structure": {"cell": {"a": 5.096, "b": 8.84, "c": 9.589, "beta": 93.42}, "sites": [["Ag", "4a", 0, 0.0018, 0], ["Cr", "4a", 0.0032, 0.3528, 0.2467], ["Te", "4a", 0.002, 0.3062, 0.7463], ["O", "4a", 0.1439, 0.4751, 0.8529], ["O", "4a", 0.1941, 0.1589, 0.8593], ["O", "4a", 0.1941, 0.2186, 0.354], ["O", "4a", 0.3037, 0.3389, 0.1313], ["O", "4a", 0.3068, 0.2781, 0.6369], ["O", "4a", 0.362, 0.0254, 0.1374]], "relaxed_in": "r²SCAN", "starting_structure": "a calculated one from the Open Quantum Materials Database"}, "ground_state": {"method": "r²SCAN", "program": "dft", "energy_above_hull_meV_per_atom": 59, "magnetic_order": "antiferromagnetic"}, "notes_on_the_results": {"notes": ["The anisotropy is not settled, since second variation comes out unstable, and self-consistent runs alone aren't made for an order of so low a symmetry. The finest k-mesh has 75 points, with a smearing of 0.05 eV. An unstable response may be the method's fault, or the calculated collinear order may be no minimum.", "The remaining notes are on the crystal's structure and ground state.", "The crystal's relaxation began in space group P-31c with 18 atoms in the primitive cell, and didn't keep that symmetry.", "Without a U, the gap in r²SCAN of a compound with moments on an open d shell can be several times too narrow."]}, "run_times": {"this_calculation": ["r²SCAN single point with force-theorem magnetic anisotropy, stopped by an error, 3 runs (18 atoms, 75 k-points, spin-polarised): 99 s to 2.6 min each on 16 vCPUs (AMD EPYC), summing to 6.2 min.", "r²SCAN single point (18 atoms, 75 k-points, spin-polarised): 42 s on 16 vCPUs (AMD EPYC).", "pymatgen, Ewald sums of magnetic dipoles: 1 s on 4 vCPUs (AMD EPYC).", "Together these used 1.8 vCPU-hours."]}}